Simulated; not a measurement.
{"formula": "SnS2", "space_group": "P-3m1", "property": "how the gap and the moments change with volume and pressure", "method": {"name": "a calculation under pressure, starting from the crystal as relaxed in vdW-DF2", "program": "VASP 6.6.1", "run_in": "vdW-DF2", "as_run": ["VASP calculated the response to pressure, in vdW-DF2."], "in_general": "The crystal is held at 2% less and more volume, or 1% if its gap is narrow, with its shape and atoms relaxed, in the ground state's own method and magnetic order. The gap is that method's own, and not a hybrid's. No slope counts where the two sides differ widely, as when another band edge or spin state takes over. Our DFT code or VASP gives each cell's forces, stress, moments and levels. Our DFT code relaxes the atoms, and our own scripts do so for VASP, whose stress they correct for its cutoff. They also choose the cells and take differences."}, "values": {"gap's_slope_with_the_logarithm_of_the_volume_in_eV": 2.41, "gap's_slope_with_pressure_in_meV_per_GPa": -110.2, "least_direct_gap's_slope_with_the_logarithm_of_the_volume_in_eV": 2.38, "growth_of_the_moments_for_1%_more_volume_in_%": null, "bulk_modulus_under_hydrostatic_pressure_in_GPa": 22}, "structure": {"cell": {"a": 3.832, "c": 6.063}, "sites": [["Sn", "1a", 0, 0, 0], ["S", "2d", "1/3", "2/3", 0.2474]], "relaxed_in": "vdW-DF2", "starting_structure": "a measured one from the Crystallography Open Database"}, "notes_on_the_results": {"notes": ["VASP calculated the response to pressure, in vdW-DF2.", "Under pressure: with 2% less and more volume (steps of 0.02 in ln V), and the shape and atoms relaxed, the pressure changes by +0.48 and −0.40 GPa, which is a bulk modulus of 21.9 GPa. Each 1% of volume changes a by 0.10% and c by 0.80%.", "The vdW-DF2 gap changes by −49 meV when squeezed and by +47 meV when stretched, so dE/d ln V is 2.41 eV and dE/dP is −110.2 meV per GPa.", "The least direct gap changes by −48 meV when squeezed and by +47 meV when stretched, so its dE/d ln V is 2.38 eV and its dE/dP is −108.6 meV per GPa."]}, "run_times": {"this_calculation": ["The learned potential PET-OMat, finite-difference Hessian to precondition DFT's relaxation, 5 runs (3 atoms): 7 to 9 s each on 4 vCPUs (AMD EPYC), summing to 39 s.", "VASP, vdW-DF2 relaxation in a fixed cell, 5 runs (3 atoms, 600 k-points): from 28 s (1 step) to 71 s (3 steps) on 16 vCPUs (AMD EPYC), summing to 3.8 min.", "VASP, vdW-DF2 single point with band energies, 3 runs (3 atoms, bands at 39 k-points): from 19 s (320 k-points) to 34 s (384 k-points) on 16 vCPUs, summing to 79 s.", "Together these used 84 vCPU-minutes."]}}